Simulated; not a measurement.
{"formula": "CoRh4Pt5", "space_group": "Pmmm", "property": "magnetocrystalline anisotropy and orbital moments", "method": {"name": "r²SCAN with spin–orbit coupling, in the projected form, by second variation, summed by tetrahedra", "program": "dft", "known_error": "On 20 ferromagnetic metals in our tests, given their measured structures and orders, it had the measured easy direction for 16 and the anisotropy constant within a factor of two for 10, but another order can reverse its sign. r²SCAN has no unique form for spins that can tilt. On 60 random magnets with small cells, in the DFT code but with smearing, older PAW data and coarser k-meshes, the spin–orbit part in its multicollinear form, which we trust less, differed from the projected form's by a median of 21%, and had the other sign for 6. In the projected form, second variation came within 10% of self-consistent runs for 56 of the 58 of those that had both."}, "notes": ["With so heavy an element, second variation can be a third off a self-consistent result.", "The anisotropy is for 0 K, and includes the dipolar energy. We haven't tested the orbital moments against measurements.", "An element's sites are numbered as they come in the structure.", "The remaining notes are on the crystal's structure and ground state.", "r²SCAN puts the magnetic metals Cr, Fe and Co too low in energy beside many of their compounds, so one that has been made can seem unstable, most of all where that element is among its competing phases.", "The magnetic orders were compared without spin–orbit coupling, which is strong on Rh, and can change which is lowest.", "r²SCAN can give a metal moments that are too large, or that the real one lacks, and can choose the wrong order."], "values": {"anisotropy_constant_MJ_per_m3": 1.89, "anisotropy_energy_meV_per_magnetic_atom": 1.7, "easy_axis": "b", "hard_axis": "a", "direction_is_clear_of_the_k_point_error": true, "orbital_moments_μB": {"spins along b": {"Co": 0.106, "Rh1": 0.064, "Rh2": 0.021, "Pt2": 0.069, "Pt3": 0.029}, "spins along c": {"Co": 0.072, "Rh1": 0.044, "Rh2": 0.009, "Pt2": 0.071, "Pt3": 0.033}}}, "structure": {"cell": {"a": 2.723, "b": 3.869, "c": 13.623}, "sites": [["Co", "1a", 0, 0, 0], ["Rh", "2q", 0, 0, 0.1973], ["Rh", "2q", 0, 0, 0.3994], ["Pt", "1h", 0.5, 0.5, 0.5], ["Pt", "2t", 0.5, 0.5, 0.0964], ["Pt", "2t", 0.5, 0.5, 0.2972]], "relaxed_in": "r²SCAN", "starting_structure": "a calculated one from the Alexandria database"}, "ground_state": {"method": "r²SCAN", "program": "dft", "energy_above_hull_meV_per_atom": 27, "magnetic_order": "antiferromagnetic"}, "notes_on_the_results": {"notes": ["In the calculated order, spins are parallel out to 13.36 Å, and opposed in half of the Co–Co pairs at 13.62 Å and in all at 13.89 Å. The real crystal's pattern can be another.", "Spin–orbit coupling is added to the collinear state by second variation. In r²SCAN the spin moments within atomic spheres are Co ±2.28, Rh1 ±0.73, Rh2 ±0.12, Pt2 ±0.37, Pt3 ±0.23 μB. The magnetic atoms are taken to be those of Co.", "The easiest direction is b. Spins along c cost 1.69 meV per magnetic atom more, and along a, the hardest, 3.44. The barrier between the first two is K = 1.89 MJ/m³, to within about 0.18 from the k-points and how they are summed.", "In meV per magnetic atom, the energy along c less that along b is made of +1.88 from spin–orbit coupling in second variation with smearing, −0.27 from removing the smearing and +0.08 from the dipolar fields between the atoms (without a sample's shape). Half the change in each element's spin–orbit energy is Co +0.12, Rh +0.29, Pt +1.57. That splits what two elements cause together equally between them, and would add up to the first part if second order were exact.", "Orbital moments are means over a site's atoms, projected on orthogonalised (Löwdin) atomic orbitals, in second variation, and positive where parallel to the atom's spin.", "The dipolar part is summed over the spin density of the run without spin–orbit coupling. It leaves out each atom's field on itself, taking an atom to be all the points that lie nearest to it.", "In its projected form, r²SCAN sees the spin density only along the direction that is being tested, so a tilt of the spins away from that direction has no exchange field.", "The finest k-mesh has 3,402 points. The directions' energies are summed on it by tetrahedra, which have no smearing but converge more slowly with the k-mesh. The density, the spin and orbital moments and the elements' shares have a Gaussian smearing of 0.1 eV. The PAW data and the cutoff, of 627 eV, are the defaults of the DFT code."]}, "run_times": {"this_property": ["r²SCAN single point (20 atoms, 126 k-points, spin-polarised): 59 s on 16 vCPUs (Intel Xeon).", "NumPy and SciPy, dipolar sum over the spin density: 11 s on 16 vCPUs (Intel Xeon).", "r²SCAN single point with force-theorem magnetic anisotropy, continued from the converged state, 3 runs (20 atoms, 126 k-points, spin-polarised): from 2.4 min to 18 min (3,402-point k-mesh for the non-self-consistent bands) on 16 vCPUs (Intel Xeon), summing to 29 min.", "Together these used 7.9 vCPU-hours."]}}